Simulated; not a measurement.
{"formula": "Cd4TeSe3", "space_group": "P-43m", "property": "barrier to an atom's migration", "of": {"atom": "Se", "mechanism": "interstitial", "path": "the easiest"}, "method": {"name": "HSE06 in a supercell, on paths from nudged elastic bands in the learned potential PET-MAD", "program": "The DFT code, with UPET 0.3.1 and ASE 3.30 for the paths", "known_error": "In our tests on 21 barriers of charged defects in insulators, nearly all of them vacancies, HSE06 missed the measured one by 0.16 eV on average and was too low in 17, where r²SCAN missed by 0.13 eV; none of those defects was neutral."}, "notes": ["The barrier is the least energy, above the lowest form of one isolated interstitial, at which the hops that were found join into an endless path. The energy to make the interstitial, its binding to other defects, and zero-point motion are left out.", "The supercell has 64 atoms and repeats every 12.4 Å, with the crystal's lattice held. The supercell is neutral, but its interstitial may pass charge to the crystal's bands, and a real one may be charged. The lattice is r²SCAN+rVV10's, and HSE06's own could give another barrier. Nothing is added to HSE06 for the dispersion forces that the ground state's method has.", "The potential's own values, the hops' lengths and the size corrections come from structures that the learned potential PET-MAD relaxed and DFT didn't. The potential was trained on r²SCAN.", "Each energy has its own size correction, for the strain between the defect and its periodic copies, which the potential finds in a cell of 256 atoms.", "HSE06 samples the supercell's whole zone with a mesh of 4 k-points.", "For such a defect a potential can be much farther from DFT than for a simple ion in a salt.", "Fixed settings of the search for hops, unless a run says otherwise: BFGS relaxes the defect's forms to 0.015 eV/Å or for 150 steps, whichever comes first. A band starts with 5 to 9 images between its ends, and has springs of 1 eV/Å² and the improved tangent. FIRE moves it to 0.3 eV/Å or for 25 steps, and then, with its top image climbing and looser limits for the others, to 0.04 eV/Å or for 80 steps. A band that passes a resting place is split there. A top image that hasn't settled is then moved on its own, by BFGS. A hop is given up if its ends relax to other places, if over 0.12 eV/Å is left on its top image, or if an atom jumps over 2.2 Å between images. In a larger cell BFGS relaxes each form and saddle to 0.01 eV/Å or for 110 steps, with a saddle kept from moving along its band. Any band still running 120 minutes into the search is stopped, and so is any relaxation at 180 minutes.", "Fixed settings of DFT's correction of a hop: it takes up to 10 quasi-Newton steps, which start from the potential's force constants and move no atom over 0.2 Å. They end once the next is predicted to change the energy by under 0.02 eV, or 0.06 after the last that is allowed, and that change is added. A saddle whose first forces reach 0.15 eV/Å (rms) is also tested by a step off it, if any step is left. HSE06 takes its own such steps after the semilocal functional's, from that one's geometry and force constants wherever it has settled the cell.", "The values leave out spin–orbit coupling.", "The remaining notes are on the crystal's structure and ground state.", "Without spin–orbit coupling, a narrow gap in r²SCAN+rVV10 of a compound of Sb, Te, Hg or Tl can be too wide as well as too narrow.", "With spin–orbit coupling a gap in r²SCAN+rVV10 is usually too narrow, so it needn't be nearer the real one than the gap without."], "caution": "Some of these results are doubtful; see the notes after them.", "values": {"barrier_eV": 0.5, "path_crosses_the_crystal": "in all three directions", "hops_calculated_in_DFT": [{"between": "form A and form A", "atoms_move_by_Å": [2.21, 1.27, 1.27], "saddle_above_the_lowest_form_eV": 0.5}, {"between": "form A and form A", "atoms_move_by_Å": [2.13, 1.29, 1.27], "saddle_above_the_lowest_form_eV": 0.5}, {"between": "form A and form A", "atoms_move_by_Å": [2.16, 1.27, 1.27], "saddle_above_the_lowest_form_eV": 0.5}, {"between": "form A and form B", "atoms_move_by_Å": [2.0, 0.82], "saddle_above_the_lowest_form_eV": 0.51}, {"between": "form B and form C", "atoms_move_by_Å": [2.17, 1.3], "saddle_above_the_lowest_form_eV": 0.61}], "neighbours_of_the_atom_that_moves_farthest": {"at_the_limiting_saddle": "1 Cd at 2.50 Å, 4 more Cd at 3.30 to 3.60 Å and 2 Te at 3.70 to 4.22 Å", "nearest_other_atom_there": "Se at 2.62 Å", "nearest_Cd_there_had_they_not_moved": "1.70 Å"}, "size_correction_in_the_barrier_eV": 0.0, "by_the_learned_potential_alone": {"barrier_eV": 0.44, "energies_along_the_limiting_hop_without_size_correction_eV": [0.0, 0.19, 0.19, 0.44, 0.19, 0.19, 0.01], "limiting_hop_bows_by_Å": 0.4}}, "structure": {"cell": {"a": 6.206}, "sites": [["Cd", "4e", 0.2589, 0.2589, 0.2589], ["Te", "1a", 0, 0, 0], ["Se", "3c", 0, 0.5, 0.5]], "relaxed_in": "r²SCAN+rVV10", "starting_structure": "an ordered model of a disordered alloy, made by putting other elements into a structure from the Materials Project or the Crystallography Open Database and relaxing it with the learned potential PET-OMat"}, "ground_state": {"method": "r²SCAN+rVV10", "program": "dft", "energy_above_hull_meV_per_atom": 11, "magnetic_order": "none"}, "notes_on_the_results": {"notes": ["As the potential relaxes it, without DFT, the interstitial can rest in several forms. Form A is a pair of Se atoms 2.36 Å apart, in place of one on a site of Se. Form B, which is 0.16 eV higher, is a pair of Se atoms 2.44 Å apart, in place of one on a site of Se. Form C, which is 0.32 eV higher, is at (0.10, 0.10, 0.90), with 3 Cd at 2.60 to 2.71 Å and 1 Te at 2.72 Å (1 atom of Te has moved 1.7 Å).", "For the lowest interstitial and 3 of the other saddles, DFT's energy is that of a structure which the potential relaxed and DFT didn't, since DFT's forces on it were already small. The path also needs 1 other kind of hop, with a lower saddle, which this calculation left to the potential.", "For comparison, r²SCAN+rVV10 by the DFT code puts the limiting saddle 0.46 eV above the same form of the interstitial, with the same correction for the cell's size, where HSE06 has 0.50. The semilocal functional's forces were already small for the interstitial and the saddle, which it left as the potential had relaxed them.", "The interstitial and the saddle were both started with a spin, and ended with none.", "On the interstitial as the potential had relaxed it, HSE06 found forces of 0.05 eV/Å (rms), so small that the gain from relaxing was only estimated. On the saddle as the potential had relaxed it, HSE06 found forces of 0.05 eV/Å (rms), and took 1 step, which moved atoms by up to 0.08 Å.", "In the supercell the potential has 0.43 eV for the saddle that limits its own easiest path, and on the same structures, with no atom moved, a second potential, PET-OMat, has 0.42 eV.", "The search follows a limited number of forms and hops, and can miss a lower path. Of 17 candidate hops, 11 were followed to a saddle, and 5 of those proved to be several hops in a row."]}, "run_times": {"this_property": ["HSE06 single point (8 atoms, 32 k-points): 11 s on 16 vCPUs (AMD EPYC).", "HSE06 single point, 8 runs (65 atoms, 4 k-points, spin-polarised): 4.2 to 4.6 min each on 32 vCPUs (AMD EPYC), summing to 36 min.", "r²SCAN+rVV10 single point (8 atoms, 32 k-points): 6 s on 4 vCPUs (Intel Xeon).", "r²SCAN+rVV10 single point, 6 runs (65 atoms, 4 k-points, spin-polarised): 54 to 67 s each on 16 vCPUs (AMD EPYC), summing to 6.1 min.", "The learned potential PET-MAD, relaxations and nudged elastic bands for an interstitial's hops (65 atoms, at least 11 paths, minima and saddles relaxed again with 257 atoms): 22 min on 16 vCPUs (Intel Xeon).", "The learned potential PET-MAD, finite-difference Hessian to precondition DFT's steps, 6 runs (65 atoms): 45 to 52 s each on 4 vCPUs (Intel Xeon), summing to 4.8 min.", "Together these used 27 vCPU-hours."]}}